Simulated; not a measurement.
{"formula": "CeRhAs", "space_group": "Cmcm", "property": "a calculation that gave no result", "of": "the elastic constants, and the bulk, shear and Young's moduli, in a hybrid", "method": {"name": "small strains in a hybrid, starting from the crystal as relaxed in HSEsol", "program": "dft", "in_general": "The crystal is strained slightly along each independent direction, in the hybrid that relaxed it and its own magnetic order. Each cell's atoms are relaxed on a coarse k-mesh, and r²SCAN's change of stress on a fine one corrects for that, except in a magnetic or correlated insulator, or where a strain nearly closes r²SCAN's gap. The moduli are Hill's means at 0 K. The DFT code relaxes the crystal and each strained cell's atoms, and gives the stresses. Our own scripts combine them and fit the constants."}, "notes": ["Its times may leave out other runs that it had begun."], "structure": {"cell": {"a": 4.236, "b": 7.22, "c": 8.088}, "sites": [["Ce", "4a", 0, 0, 0], ["Rh", "4c", 0, 0.3295, 0.25], ["As", "4c", 0, 0.6651, 0.25]], "relaxed_in": "HSEsol", "starting_structure": "a measured one from the Crystallography Open Database"}, "notes_on_the_results": {"notes": ["The electrons did not reach self-consistency."]}, "run_times": {"this_calculation": ["r²SCAN relaxation in a fixed cell for the elastic constants, with its SCF unconverged, 8 runs (24 atoms, 6×6×6 k-mesh, spin-polarised): from 10 min to 59 min (1 step) on 16 vCPUs, summing to 3.0 h.", "r²SCAN relaxation in a fixed cell for the elastic constants, 5 runs (24 atoms, 6×6×6 k-mesh, spin-polarised): from 33 min to 61 min (both of those: 5 steps) on 16 vCPUs, summing to 4.0 h.", "Together these used 112 vCPU-hours."]}}